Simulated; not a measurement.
{"formula": "Zn2(SeO3)Cl2", "space_group": "P2_1/c", "property": "spin–orbit splittings at the band edges", "method": {"name": "r²SCAN with spin–orbit coupling", "program": "dft", "known_error": "In our tests on 11 semiconductors with no atom heavier than tellurium, r²SCAN's split-off energies were typically 5% under the measured ones (in Carrier and Wei, arXiv:cond-mat/0403409), while its gaps are usually too narrow, and its spin splittings have had only one test against measurement (Sakano et al., arXiv:1205.3005)."}, "notes": ["The bands, and so the gap, were made self-consistent with spin–orbit coupling, with no atom moved.", "The crystal has an inversion, which with time reversal keeps every level twofold, so no band's spins are split.", "Coordinates of k are in the reciprocal axes of the conventional cell.", "The remaining notes are on the crystal's structure and ground state.", "The gap in r²SCAN+rVV10 is typically 20 to 30% too narrow, by our tests."], "values": {"r²SCAN_gap_without_the_coupling_eV": 4.62, "r²SCAN_gap_with_the_coupling_eV": 4.61, "valence_top_at": "near k = (0.37, 0, 0.13)", "conduction_bottom_at": "zone-boundary point k = (0.5, 0, 0)", "valence_spin_splitting_meV": 0, "valence_spin_splitting_coefficient_α_eV_Å": 0, "conduction_spin_splitting_meV": 0, "conduction_spin_splitting_coefficient_α_eV_Å": 0}, "structure": {"cell": {"a": 7.581, "b": 10.216, "c": 7.603, "beta": 99.63}, "sites": [["Zn", "4e", 0.0872, 0.2213, 0.127], ["Zn", "4e", 0.2309, 0.5129, 0.8929], ["Se", "4e", 0.19, 0.0323, 0.8148], ["Cl", "4e", 0.2259, 0.7223, 0.9663], ["Cl", "4e", 0.4044, 0.0991, 0.2394], ["O", "4e", 0.0143, 0.0459, 0.2203], ["O", "4e", 0.1249, 0.1831, 0.8786], ["O", "4e", 0.1971, 0.0899, 0.6044]], "relaxed_in": "r²SCAN+rVV10", "starting_structure": "a measured one from the Crystallography Open Database"}, "ground_state": {"method": "r²SCAN+rVV10", "program": "dft", "energy_above_hull_meV_per_atom": 1, "magnetic_order": "none"}, "notes_on_the_results": {"notes": ["Without the coupling, neither edge is a threefold level that lies clear of the other bands, so no split-off energy is given."]}, "run_times": {"this_property": ["r²SCAN single point (32 atoms, 16 k-points): 24 s on 4 vCPUs (AMD EPYC).", "r²SCAN single point (32 atoms, 72 k-points): 18 s on 16 vCPUs (AMD EPYC).", "r²SCAN single point with band energies, 2 runs (32 atoms, 16 k-points): 16 s (bands at 18 k-points) and 24 s (bands at 64 k-points) on 16 vCPUs (AMD EPYC).", "r²SCAN+SOC single point with band energies (32 atoms, 16 k-points, with a search for the band edges over many further k-points): 32 s on 16 vCPUs (AMD EPYC).", "Together these used 26 vCPU-minutes."]}}